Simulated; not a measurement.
{"formula": "Mg2Cr3VS8", "space_group": "R-3m", "property": "orbital make-up of the electronic states", "method": {"name": "r²SCAN, with Löwdin's projections of the states", "program": "our DFT code", "known_error": "In our tests on 61 crystals, our DFT code and VASP agreed within 0.05 eV on a centre and 1 point on a share nine times in ten, but another choice of orbitals often changes a share by 10 to 60% of itself, and typically moves a centre by 0.1 eV, or by 0.3 for an early metal's d and 0.7 for a metal's p."}, "notes": ["Our DFT code projects the states on free atoms' orbitals, made orthogonal by Löwdin's method, and our own script averages over energy, so counts and shares are approximate.", "The remaining notes are on the crystal's structure and ground state.", "r²SCAN can choose the wrong magnetic order, or give one to a crystal that really has none."], "caution": "The crystal's structure or ground state is in some doubt; see the notes after the results.", "values": {"filled_shells": null, "shares_of_the_band_edges_percent": null}, "structure": {"cell": {"a": 7.219, "c": 17.659}, "sites": [["Mg", "6c", 0, 0, 0.3754], ["Cr", "9d", 0.5, 0, 0.5], ["V", "3a", 0, 0, 0], ["S", "6c", 0, 0, 0.2375], ["S", "18h", 0.1509, 0.8491, 0.0883]], "relaxed_in": "r²SCAN", "starting_structure": "a calculated one from the Materials Project"}, "ground_state": {"method": "r²SCAN", "program": "our DFT code", "energy_above_hull_meV_per_atom": 19, "magnetic_order": "ferromagnetic", "kind_of_order_is_decided_in_this_method": false}, "notes_on_the_results": {"notes": ["A run for this analysis departs from the ground state's: the bands overlap by at least 0.35 eV where they had a gap of 0.35, though this report still divides filled states from empty ones at the valence-band top. So one of the two isn't converged, or they are in different states. For that reason its figures, which follow, don't count as the crystal's values. Filled states per atom, of the shells that this analysis covers, with their centre, and in brackets their mean energies around the 10% and the 90% mark: Cr 3d, 4.7 electrons at −2.66 eV (−5.70 to −1.32); V 3d, 4.0 electrons at −1.71 eV (−5.17 to −0.10); S 3p, 4.9 electrons at −3.42 eV (−5.24 to −1.58). Energies are from the valence-band top, and states are counted down to −17 eV. A shell may have gaps between its marks, and a little weight in a distant band can pull either one far out.", "A run for this analysis departs from the ground state's: the bands overlap by at least 0.35 eV where they had a gap of 0.35, though this report still divides filled states from empty ones at the valence-band top. So one of the two isn't converged, or they are in different states. For that reason its figures, which follow, don't count as the crystal's values. States within 0.3 eV of the valence-band top: 76% V 3d, 17% S 3p, 5% Cr 3d and 3% in other orbitals. The highest filled state itself is 75% V 3d and 23% S 3p. States within 0.3 eV of the conduction-band bottom: 73% V 3d, 21% S 3p and 3% Cr 3d. The lowest empty state itself is 85% V 3d, 9% Cr 3d, 3% S 3p and 3% in other orbitals. The analysis covers only Cr 3d, V 3d and S 3p, so any other shell, such as the s of Mg, Cr and V, counts among the other orbitals, however large its part. The other spin's edge lies 0.77 eV below the top and 0.67 eV above the bottom. The top and the bottom have the same spin.", "The remaining notes are on the crystal's structure and ground state.", "The magnetic order is undecided, since an order that lay near or below parallel spins in rougher runs has no final run on this structure.", "A distortion to a lower symmetry strains the crystal by up to 0.6% and shifts atoms by up to 0.02 Å, which is averaged out in the structure that is given.", "Without a U, the gap in r²SCAN of a compound with moments on an open d shell can be several times too narrow."]}, "run_times": {"this_property": ["Our DFT code, r²SCAN single point with density of states, 2 runs (28 atoms, 9×9×9 k-mesh for the density of states, spin-polarised): 13 min (5×5×5 k-mesh) and 15 min (7×7×7 k-mesh) on 16 vCPUs (AMD EPYC)."]}}